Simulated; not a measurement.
{"formula": "Pd5Pt4Al4", "space_group": "I4/m", "property": "Bader charges", "method": {"name": "r²SCAN, with Bader's analysis of the density", "program": "our DFT code", "known_error": "In our tests on over 100 crystals, our DFT code's and VASP's mean charges of an element differed by 0.01 e in the median, and by about 0.3 e at most, in perchlorates, where our DFT code's match a calculation with all the electrons."}, "notes": ["Sites are numbered by element in the order of the structure's list, and are given only where an element's atoms differ by 0.05 e or more.", "A Bader charge is not an oxidation state: in a salt it's usually smaller, and in an alloy it also counts how the atoms share the space.", "Our own script averages the atoms' charges, and gives any maximum of the density on a bond between two like atoms of a non-metal or metalloid to those atoms.", "Electrons between the atoms, as in an electride, count as an atom's unless the density has a maximum there.", "The values leave out spin–orbit coupling."], "values": {"mean_charges_e": {"Pd": -0.78, "Pt": -1.13, "Al": 2.1}, "charges_of_unlike_sites_e": {"Pd1": -1.02, "Pd2": -0.72}, "mean_basin_volumes_Å3": {"Pd": 17.4, "Pt": 20.2, "Al": 5.2}}, "structure": {"cell": {"a": 9.614, "c": 4.077}, "sites": [["Pd", "2a", 0, 0, 0], ["Pd", "8h", 0.3173, 0.4087, 0], ["Pt", "8h", 0.1049, 0.6129, 0], ["Al", "8h", 0.1183, 0.237, 0]], "relaxed_in": "r²SCAN", "starting_structure": "a calculated one from the Alexandria database"}, "ground_state": {"method": "r²SCAN", "program": "our DFT code", "energy_above_hull_meV_per_atom": 41, "magnetic_order": "none"}, "run_times": {"this_property": ["Our DFT code, r²SCAN single point with Bader charges (13 atoms, 648 k-points): 15 s on 16 vCPUs (AMD EPYC)."]}}